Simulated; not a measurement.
{"formula": "KLuAgTe3", "space_group": "P2_1/m", "property": "plasma frequency and Fermi velocity", "method": {"name": "r²SCAN+rVV10", "program": "The DFT code and BoltzTraP2 26.3.1", "known_error": "In our tests on 28 metals, its plasma frequencies missed the measured ones by 13% in the median and were mostly too high, most of all in the magnets Fe and FeSn, at 1.7 and 2.6 times the measured."}, "notes": ["BoltzTraP2 interpolated the bands from 1114 irreducible k-points. The sums over the Fermi surface are at 300 K, without spin–orbit coupling. The plasma frequency is Drude's, unscreened. All electrons are taken to have one mean free path λ, which isn't calculated. Correlations that make electrons heavier are left out."], "structure": {"cell": {"a": 9.45, "b": 4.221, "c": 10.339, "beta": 110.32}, "sites": [["K", "2e", 0.2061, 0.25, 0.2479], ["Ag", "2e", 0.0765, 0.25, 0.5958], ["Lu", "2e", 0.6763, 0.25, 0.1503], ["Te", "2e", 0.1108, 0.25, 0.874], ["Te", "2e", 0.5472, 0.25, 0.8391], ["Te", "2e", 0.7554, 0.25, 0.4592]], "relaxed_in": "r²SCAN+rVV10", "starting_structure": "a calculated one from the Alexandria database"}, "values": {"plasma_frequency_eV": 2.26, "rms_fermi_velocity_1e5_m_per_s": 4.39, "resistivity_times_mean_free_path_1e-16_ohm_m2": 44.5, "lowest_plasma_frequency_eV": 0.39, "highest_plasma_frequency_eV": 3.0, "resistivity_times_mean_free_path_along_best_axis_1e-16_ohm_m2": 24.7, "resistivity_times_mean_free_path_along_worst_axis_1e-16_ohm_m2": 957}, "ground_state": {"method": "r²SCAN+rVV10", "program": "dft", "energy_above_hull_meV_per_atom": 55, "magnetic_order": "none"}, "notes_on_the_results": {"notes": ["The plasma frequency is 3.00 eV along b, 2.48 along [101] and 0.39 at 6° from [10−1], with a root mean square of 2.26. On their own k-mesh, these sums have 0.33 states per eV and atom at the Fermi level.", "The resistivity times λ is 24.7 × 10⁻¹⁶ Ω m² along b, 38.7 along [101] and 957 at 5° from [10−1], with a harmonic mean of 44.5."]}, "run_times": {"this_property": ["r²SCAN+rVV10 single point with band energies, 8 runs (12 atoms, 120 k-points): from 19 s (bands at 61 k-points) to 1.9 min (bands at 320 k-points) on 16 vCPUs (Intel Xeon), summing to 7.6 min.", "BoltzTraP2, band interpolation and Boltzmann transport, 4 runs (12 atoms, 6 bands): from 2 s (154 irreducible k-points) to 10 s (1,114 irreducible k-points) on 4 vCPUs (AMD EPYC), summing to 19 s.", "Together these used 2.0 vCPU-hours."]}}